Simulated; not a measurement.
{"formula": "InSiTe", "space_group": "R-3m", "property": "point defect", "of": {"defect": "F on Te's site"}, "method": {"name": "r²SCAN+rVV10 supercell at one k-point, searched from several starting structures in PBEsol, corrected for its size, and set against HSE06's band edges", "program": "VASP 6.6.1, with our DFT code for the band edges and the permittivity, and pydefect 0.10.1 for the correction"}, "notes": ["Charges from +1 to −1 were calculated, in a supercell of 48 atoms whose images lie 10.9 Å apart. There, at one mean-value k-point, away from Γ, VASP relaxed eleven defect structures with PBEsol, and then, with r²SCAN+rVV10, the best at each charge that the defect held. A relaxation stops, often at its first step in the second functional, once it is predicted to gain under 4 meV more in the first or 8 meV in the second, and that gain is counted. One that runs out of steps may have up to 50 meV left. The size correction (after Kumagai and Oba) uses a static permittivity of 9.0 to 12.2 by axis.", "Only the nearest neighbours are listed, so longer bonds may be left out.", "The remaining notes are on the crystal's structure and ground state.", "Without spin–orbit coupling, a narrow gap in r²SCAN+rVV10 of a compound of Sb, Te, Hg or Tl can be too wide as well as too narrow.", "With spin–orbit coupling a gap in r²SCAN+rVV10 is usually too narrow, so it needn't be nearer the real one than the gap without."], "caution": "Some of these results are doubtful; see the notes after them.", "values": {"host_band_gap_eV": 0.9, "stable_charges": [1, -1], "transition_levels": [{"charges": "+1/-1", "above_valence_band_eV": 0.59, "below_conduction_band_eV": 0.31}], "formation_energy_with_fermi_level_at_valence_band_top_eV": {"+1": 0.72, "-1": 1.9}, "formation_energy_with_fermi_level_in_mid_gap_eV": 1.17, "growth_for_these_energies": {"favours_the_defect": "most", "chemical_potentials_from_elements_at_0_K_eV": {"F": -4.25, "Te": -0.87}, "in_equilibrium_with": ["the phases into which the crystal would decompose, in its place", "elemental Si", "solid InTe (structure by analogy)", "solid SiF₄ from the Materials Project", "solid In₄Te₃ from the Materials Project"]}}, "structure": {"cell": {"a": 4.104, "c": 36.788}, "sites": [["In", "6c", 0, 0, 0.2463], ["Si", "6c", 0, 0, 0.1761], ["Te", "6c", 0, 0, 0.3799]], "relaxed_in": "r²SCAN+rVV10", "starting_structure": "a guess, made by putting other elements into a structure that a learned potential had relaxed, and scaling its cell"}, "ground_state": {"method": "r²SCAN+rVV10", "program": "our DFT code", "energy_above_hull_meV_per_atom": 100, "magnetic_order": "none"}, "notes_on_the_results": {"notes": ["Aligned by the mean electrostatic potential, HSE06's valence-band top lies 0.18 eV below r²SCAN+rVV10's, and its conduction-band bottom 0.12 eV above r²SCAN+rVV10's, whose gap is 0.60 eV with the supercell's settings. These values leave out spin–orbit coupling, which narrows the ground state's gap by 0.11 eV. Unless it is said below, a deep level stays put while those edges move, so its depth changes by that edge's shift.", "The level (+1/−1) takes more than one electron at once (negative U), and there the charge 0 lies 0.29 eV higher by a hydrogen-like estimate.", "At a charge of +1, it has 3 In at 2.32 to 2.35 Å, where Te had 3 In at 2.80 Å, and lies 1.2 Å off the site. At a charge of −1, it has 3 In at 2.13 to 2.82 Å, where Te had 3 In at 2.80 Å, and lies 0.8 Å off the site.", "These energies put the crystal 100 meV per atom above its competing phases of other formulas, so it is taken as level with them, which narrows the chemical potentials' range or fixes them.", "F₂ is taken as no richer than at 1000 K and 1 bar, and all else is at 0 K. No growth is in equilibrium with so unstable a crystal. Its own atoms' chemical potentials are on average 0.10 eV higher than those that are used, and one element's may be many times that, which would shift the formation energies, but not the levels.", "The remaining notes are on the crystal's structure and ground state.", "The crystal's relaxation moved far from the starting structure."], "on_the_method": {"known_error": "Twenty donors' levels were 0.15 eV from measured ones on average, but the seven deeper than 0.1 eV were 0.4 off and the worst 1.4; formation energies were 0.5 eV off for Schottky and Frenkel pairs, nearly all in halides, and a like calculation of neutral oxygen vacancies was 0.8 eV off."}}, "run_times": {"this_property": ["Our DFT code, r²SCAN single point, 2 runs (6 atoms): 5 s (256 k-points) and 7 s (64 k-points) on 4 vCPUs (AMD EPYC).", "Our DFT code, r²SCAN single point with band energies, 2 runs (6 atoms, 128 k-points): 5 s (bands at 3 k-points) and 8 s (bands at 89 k-points) on 4 vCPUs (AMD EPYC).", "Our DFT code, HSE06 single point with band energies (6 atoms, 100 k-points, bands at 1 k-point): 41 s on 16 vCPUs (AMD EPYC).", "Our DFT code, r²SCAN single point with band energies (6 atoms, 98 k-points, bands at 4 k-points): 6 s on 4 vCPUs (AMD EPYC).", "Our DFT code, r²SCAN DFPT Γ-point phonons, permittivity and Born charges with their ground state (6 atoms, 256 k-points, further k-points of its own for the field's response): 70 s on 16 vCPUs (AMD EPYC).", "pydefect, finite-size charge corrections, 10 runs: 2 to 4 s each on 4 vCPUs (AMD EPYC), summing to 29 s.", "Its runs, timed or not, include those on the perfect crystal, and any on an element, but not those behind its hull of competing phases."]}}